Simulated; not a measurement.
{"formula": "Co3Al", "space_group": "Pm-3m", "property": "magnetic ground state among collinear orders", "method": {"name": "r²SCAN", "program": "dft", "known_error": "On metals of V to Ni other than oxides and halides in our tests, it told rightly whether a magnet has a net moment or is an antiferromagnet in 82 of 96, made strong magnets' net moments 14% too large on average, and gave moments to 13 of 22 that have no magnetic order. Its competing phases and elements may have used any of our builds. Put on one zero, their energies agreed within 0.13 meV per atom in nine of ten, but about one magnetic run in fifty ended in another state."}, "notes": ["The moments are spins alone, and a site's is that within a sphere whose radius is about 0.4 of its atom's shortest bond.", "Moments that are too large can reverse the polarisation's sign, as they do in iron.", "r²SCAN puts the magnetic metals Cr, Fe and Co too low in energy beside many of their compounds, so one that has been made can seem unstable, most of all where that element is among its competing phases.", "In our tests r²SCAN made most magnetic metals' net moments too large, a few by over half. A weak moment can be several times too large, and even a large one may not be real."], "caution": "Some of these results are doubtful; see the notes after them.", "structure": {"cell": {"a": 3.586}, "sites": [["Co", "3c", 0, 0.5, 0.5], ["Al", "1a", 0, 0, 0]], "relaxed_in": "r²SCAN", "starting_structure": "a calculated one from the Open Quantum Materials Database"}, "values": {"magnetic_order": "ferromagnetic", "kind_of_order_is_decided_in_this_method": true, "net_moment_μB_per_formula_unit": 4.57, "magnetisation_T": 1.16, "site_moments_μB": {"Co": 1.61, "Al": -0.06}, "spin_polarisation_at_fermi_level_percent": -31, "list_of_orders": [{"order": "parallel spins", "energy_meV_per_magnetic_atom": 0}, {"order": "spins opposed in 1/4 of the Co–Co pairs at 2.54 Å and half at 3.59 Å", "energy_meV_per_magnetic_atom": 92}, {"order": "spins opposed in 1/3 of the Co–Co pairs at 2.54 Å and 1/3 at 3.59 Å", "energy_meV_per_magnetic_atom": 99}, {"order": "spins opposed in half of the Co–Co pairs at 2.54 Å and 2/3 at 3.59 Å", "energy_meV_per_magnetic_atom": 166}]}, "ground_state": {"method": "r²SCAN", "program": "dft", "energy_above_hull_meV_per_atom": 107}, "notes_on_the_results": {"notes": ["By their coarse meshes of k-points, the list's energies can be several meV off.", "The polarisation is averaged over about 0.1 eV, and is negative since it favours the minority spin.", "Another structure of this formula, one built by analogy with a form of Fe₃Al, in space group Fm-3m, lies 63 meV per atom below the crystal.", "This is the lowest state found from eight collinear starts. The list's distances and energies, per Co, are from rougher runs with fewer k-points, on the structure relaxed from parallel spins. With the two compared states relaxed and with the full k-points, the best other state of short period (spins opposed in 1/3 of the pairs at 2.54 Å and 1/3 at 3.59 Å) lies 87 meV per Co higher. An order that turns over less often, as with two layers up and two down, or unevenly, as with one spin in four, lies closer to parallel spins, at +78 meV per Co with the full k-points, but isn't counted as the best other state. The list leaves out further states, from +171 up."]}}